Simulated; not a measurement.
{"formula": "Bi2(SO4)3", "space_group": "R-3c", "property": "infrared spectrum", "method": {"name": "r²SCAN, from the harmonic vibrations at Γ and the Born charges", "program": "dft", "known_error": "In our tests of r²SCAN on 200 measured infrared and Raman lines of 41 crystals, half of the frequencies were within 1.6% and nine in ten within 7%, soft ones worst, but no intensity was compared with a measurement."}, "notes": ["By symmetry, the optical modes are 8A1g + 17Eg, seen in Raman spectra alone; 8A2u + 16Eu, seen in infrared spectra alone; and 8A1u + 9A2g, seen in neither.", "Only a few kinds of bond are examined in naming a mode's motion, so it may also stretch others.", "The lines are at their harmonic, transverse frequencies, and a negative one is imaginary. Stability away from Γ wasn't calculated. Intensities are areas, averaged over directions and for a mole of the formula as it's written. A relative one has the largest as 100, and is null where symmetry forbids the line. Brackets give the direction of the field that is absorbed. Only the main shares of the kinetic energy are given.", "The values leave out spin–orbit coupling.", "The remaining notes are on the crystal's structure and ground state.", "With spin–orbit coupling a gap in r²SCAN is usually too narrow, so it needn't be nearer the real one than the gap without."], "caution": "Some of these results are doubtful; see the notes after them.", "values": {"infrared_active_lines": 24, "strongest_line_cm-1": null, "as_calculated_for_the_unstable_structure": {"strongest_line_cm-1": 1044, "its_intensity_km_per_mol": 10837, "total_intensity_km_per_mol": 19485, "highest_polar_longitudinal_frequency_cm-1": 1247, "lines": [{"frequency_cm-1": -45, "symmetry": "A2g", "relative_intensity": null, "raman_active": false, "kinetic_energy": "O 99%", "motion": "turns SO₄ groups"}, {"frequency_cm-1": -44, "symmetry": "Eu (⊥ c)", "relative_intensity": 0, "raman_active": false, "kinetic_energy": "O 85%", "motion": "turns SO₄ groups"}, {"frequency_cm-1": -43, "symmetry": "A2u (∥ c)", "relative_intensity": 0, "raman_active": false, "kinetic_energy": "O 100%", "motion": "turns SO₄ groups"}, {"frequency_cm-1": -37, "symmetry": "Eg", "relative_intensity": null, "raman_active": true, "kinetic_energy": "O 77%"}, {"frequency_cm-1": 38, "symmetry": "A1g", "relative_intensity": null, "raman_active": true, "kinetic_energy": "Bi 55%, O 33%"}, {"frequency_cm-1": 39, "symmetry": "Eg", "relative_intensity": null, "raman_active": true, "kinetic_energy": "Bi 55%, O 31%"}, {"frequency_cm-1": 41, "symmetry": "Eu (⊥ c)", "relative_intensity": 0, "raman_active": false, "kinetic_energy": "O 98%", "motion": "turns SO₄ groups"}, {"frequency_cm-1": 49, "symmetry": "A1u", "relative_intensity": null, "raman_active": false, "kinetic_energy": "O 60%, Bi 36%"}, {"frequency_cm-1": 55, "symmetry": "Eg", "relative_intensity": null, "raman_active": true, "kinetic_energy": "O 83%", "motion": "turns SO₄ groups"}, {"frequency_cm-1": 60, "symmetry": "Eu (⊥ c)", "relative_intensity": 0, "raman_active": false, "kinetic_energy": "O 48%, Bi 41%"}, {"frequency_cm-1": 60, "symmetry": "A2u (∥ c)", "relative_intensity": 0, "raman_active": false, "kinetic_energy": "O 73%, Bi 17%"}, {"frequency_cm-1": 60, "symmetry": "A2g", "relative_intensity": null, "raman_active": false, "kinetic_energy": "O 69%, S 18%"}, {"frequency_cm-1": 77, "symmetry": "Eg", "relative_intensity": null, "raman_active": true, "kinetic_energy": "O 62%, Bi 31%"}, {"frequency_cm-1": 78, "symmetry": "A2g", "relative_intensity": null, "raman_active": false, "kinetic_energy": "Bi 75%, O 21%"}, {"frequency_cm-1": 84, "symmetry": "A2g", "relative_intensity": null, "raman_active": false, "kinetic_energy": "O 71%, S 19%", "motion": "shifts SO₄ groups"}, {"frequency_cm-1": 102, "symmetry": "A1g", "relative_intensity": null, "raman_active": true, "kinetic_energy": "O 56%, Bi 29%", "motion": "shifts SO₄ groups"}, {"frequency_cm-1": 103, "symmetry": "Eu (⊥ c)", "relative_intensity": 0, "raman_active": false, "kinetic_energy": "O 49%, Bi 40%"}, {"frequency_cm-1": 107, "symmetry": "A2u (∥ c)", "relative_intensity": 0, "raman_active": false, "kinetic_energy": "O 74%, S 25%", "motion": "shifts SO₄ groups"}, {"frequency_cm-1": 108, "symmetry": "Eg", "relative_intensity": null, "raman_active": true, "kinetic_energy": "O 70%, S 18%"}, {"frequency_cm-1": 125, "symmetry": "Eu (⊥ c)", "relative_intensity": 3, "raman_active": false, "kinetic_energy": "O 62%, Bi 29%"}, {"frequency_cm-1": 139, "symmetry": "Eg", "relative_intensity": null, "raman_active": true, "kinetic_energy": "O 51%, Bi 36%", "motion": "shifts SO₄ groups"}, {"frequency_cm-1": 149, "symmetry": "Eu (⊥ c)", "relative_intensity": 13, "raman_active": false, "kinetic_energy": "O 67%, Bi 25%"}, {"frequency_cm-1": 165, "symmetry": "A1g", "relative_intensity": null, "raman_active": true, "kinetic_energy": "O 85%, Bi 15%", "motion": "turns SO₄ groups"}, {"frequency_cm-1": 166, "symmetry": "A1u", "relative_intensity": null, "raman_active": false, "kinetic_energy": "Bi 62%, O 34%"}, {"frequency_cm-1": 170, "symmetry": "Eg", "relative_intensity": null, "raman_active": true, "kinetic_energy": "O 61%, Bi 37%"}, {"frequency_cm-1": 180, "symmetry": "A2u (∥ c)", "relative_intensity": 8, "raman_active": false, "kinetic_energy": "O 68%, Bi 22%", "motion": "stretches Bi–O"}, {"frequency_cm-1": 198, "symmetry": "Eg", "relative_intensity": null, "raman_active": true, "kinetic_energy": "O 80%, S 17%", "motion": "shifts SO₄ groups"}, {"frequency_cm-1": 211, "symmetry": "Eu (⊥ c)", "relative_intensity": 2, "raman_active": false, "kinetic_energy": "O 81%, S 18%", "motion": "shifts SO₄ groups"}, {"frequency_cm-1": 216, "symmetry": "A1u", "relative_intensity": null, "raman_active": false, "kinetic_energy": "O 77%, S 22%", "motion": "shifts SO₄ groups"}, {"frequency_cm-1": 274, "symmetry": "A2g", "relative_intensity": null, "raman_active": false, "kinetic_energy": "O 77%, S 22%", "motion": "shifts SO₄ groups"}, {"frequency_cm-1": 406, "symmetry": "Eu (⊥ c)", "relative_intensity": 0, "raman_active": false, "kinetic_energy": "O 100%", "motion": "bends SO₄ groups"}, {"frequency_cm-1": 409, "symmetry": "A1g", "relative_intensity": null, "raman_active": true, "kinetic_energy": "O 100%", "motion": "bends SO₄ groups"}, {"frequency_cm-1": 410, "symmetry": "Eg", "relative_intensity": null, "raman_active": true, "kinetic_energy": "O 100%", "motion": "bends SO₄ groups"}, {"frequency_cm-1": 411, "symmetry": "A1u", "relative_intensity": null, "raman_active": false, "kinetic_energy": "O 100%", "motion": "bends SO₄ groups"}, {"frequency_cm-1": 429, "symmetry": "Eu (⊥ c)", "relative_intensity": 0, "raman_active": false, "kinetic_energy": "O 99%", "motion": "bends SO₄ groups"}, {"frequency_cm-1": 434, "symmetry": "Eg", "relative_intensity": null, "raman_active": true, "kinetic_energy": "O 100%", "motion": "bends SO₄ groups"}, {"frequency_cm-1": 440, "symmetry": "A1g", "relative_intensity": null, "raman_active": true, "kinetic_energy": "O 99%", "motion": "bends SO₄ groups"}, {"frequency_cm-1": 442, "symmetry": "A1u", "relative_intensity": null, "raman_active": false, "kinetic_energy": "O 99%", "motion": "bends SO₄ groups"}, {"frequency_cm-1": 576, "symmetry": "A2u (∥ c)", "relative_intensity": 0, "raman_active": false, "kinetic_energy": "O 73%, S 27%", "motion": "bends SO₄ groups"}, {"frequency_cm-1": 576, "symmetry": "Eu (⊥ c)", "relative_intensity": 0, "raman_active": false, "kinetic_energy": "O 72%, S 27%", "motion": "bends SO₄ groups"}, {"frequency_cm-1": 582, "symmetry": "Eg", "relative_intensity": null, "raman_active": true, "kinetic_energy": "O 70%, S 30%", "motion": "bends SO₄ groups"}, {"frequency_cm-1": 583, "symmetry": "A2g", "relative_intensity": null, "raman_active": false, "kinetic_energy": "O 72%, S 28%", "motion": "bends SO₄ groups"}, {"frequency_cm-1": 585, "symmetry": "Eu (⊥ c)", "relative_intensity": 0, "raman_active": false, "kinetic_energy": "O 70%, S 29%", "motion": "bends SO₄ groups"}, {"frequency_cm-1": 587, "symmetry": "Eg", "relative_intensity": null, "raman_active": true, "kinetic_energy": "O 74%, S 25%", "motion": "bends SO₄ groups"}, {"frequency_cm-1": 588, "symmetry": "A1g", "relative_intensity": null, "raman_active": true, "kinetic_energy": "O 76%, S 24%", "motion": "bends SO₄ groups"}, {"frequency_cm-1": 591, "symmetry": "A1u", "relative_intensity": null, "raman_active": false, "kinetic_energy": "O 71%, S 29%", "motion": "bends SO₄ groups"}, {"frequency_cm-1": 621, "symmetry": "A2u (∥ c)", "relative_intensity": 1, "raman_active": false, "kinetic_energy": "O 72%, S 28%", "motion": "bends SO₄ groups"}, {"frequency_cm-1": 622, "symmetry": "Eg", "relative_intensity": null, "raman_active": true, "kinetic_energy": "O 75%, S 25%", "motion": "bends SO₄ groups"}, {"frequency_cm-1": 625, "symmetry": "Eu (⊥ c)", "relative_intensity": 0, "raman_active": false, "kinetic_energy": "O 76%, S 23%", "motion": "bends SO₄ groups"}, {"frequency_cm-1": 631, "symmetry": "A2g", "relative_intensity": null, "raman_active": false, "kinetic_energy": "O 78%, S 21%", "motion": "bends SO₄ groups"}, {"frequency_cm-1": 1018, "symmetry": "A1u", "relative_intensity": null, "raman_active": false, "kinetic_energy": "O 100%", "motion": "stretches S–O symmetrically"}, {"frequency_cm-1": 1018, "symmetry": "Eg", "relative_intensity": null, "raman_active": true, "kinetic_energy": "O 98%", "motion": "stretches S–O symmetrically"}, {"frequency_cm-1": 1019, "symmetry": "Eu (⊥ c)", "relative_intensity": 2, "raman_active": false, "kinetic_energy": "O 95%", "motion": "stretches S–O"}, {"frequency_cm-1": 1032, "symmetry": "A1g", "relative_intensity": null, "raman_active": true, "kinetic_energy": "O 97%", "motion": "stretches S–O symmetrically"}, {"frequency_cm-1": 1044, "symmetry": "Eu (⊥ c)", "relative_intensity": 100, "raman_active": false, "kinetic_energy": "O 54%, S 46%", "motion": "stretches S–O antisymmetrically"}, {"frequency_cm-1": 1048, "symmetry": "Eg", "relative_intensity": null, "raman_active": true, "kinetic_energy": "O 55%, S 45%", "motion": "stretches S–O antisymmetrically"}, {"frequency_cm-1": 1053, "symmetry": "A2u (∥ c)", "relative_intensity": 37, "raman_active": false, "kinetic_energy": "O 53%, S 47%", "motion": "stretches S–O antisymmetrically"}, {"frequency_cm-1": 1070, "symmetry": "A1g", "relative_intensity": null, "raman_active": true, "kinetic_energy": "O 54%, S 46%", "motion": "stretches S–O antisymmetrically"}, {"frequency_cm-1": 1071, "symmetry": "Eu (⊥ c)", "relative_intensity": 4, "raman_active": false, "kinetic_energy": "O 59%, S 41%", "motion": "stretches S–O antisymmetrically"}, {"frequency_cm-1": 1077, "symmetry": "A2g", "relative_intensity": null, "raman_active": false, "kinetic_energy": "O 54%, S 46%", "motion": "stretches S–O antisymmetrically"}, {"frequency_cm-1": 1086, "symmetry": "Eg", "relative_intensity": null, "raman_active": true, "kinetic_energy": "O 58%, S 42%", "motion": "stretches S–O antisymmetrically"}, {"frequency_cm-1": 1095, "symmetry": "Eu (⊥ c)", "relative_intensity": 0, "raman_active": false, "kinetic_energy": "O 57%, S 43%", "motion": "stretches S–O antisymmetrically"}, {"frequency_cm-1": 1109, "symmetry": "Eg", "relative_intensity": null, "raman_active": true, "kinetic_energy": "O 56%, S 44%", "motion": "stretches S–O antisymmetrically"}, {"frequency_cm-1": 1196, "symmetry": "A2u (∥ c)", "relative_intensity": 8, "raman_active": false, "kinetic_energy": "O 60%, S 40%", "motion": "stretches S–O antisymmetrically"}, {"frequency_cm-1": 1210, "symmetry": "A1u", "relative_intensity": null, "raman_active": false, "kinetic_energy": "O 59%, S 41%", "motion": "stretches S–O antisymmetrically"}, {"frequency_cm-1": 1221, "symmetry": "A2g", "relative_intensity": null, "raman_active": false, "kinetic_energy": "O 58%, S 42%", "motion": "stretches S–O antisymmetrically"}]}}, "structure": {"cell": {"a": 9.343, "c": 23.494}, "sites": [["Bi", "12c", 0, 0, 0.1424], ["S", "18e", 0.3, 0, 0.25], ["O", "36f", -0.0016, 0.2104, 0.1982], ["O", "36f", 0.016, 0.2001, 0.9184]], "relaxed_in": "r²SCAN", "starting_structure": "a calculated one from the Alexandria database"}, "ground_state": {"method": "r²SCAN", "program": "dft", "energy_above_hull_meV_per_atom": 40, "magnetic_order": "none"}, "notes_on_the_results": {"notes": ["No line or strength counts as a value, since the structure is unstable.", "The Born charges, as means over directions and each element's atoms, are 4.89 for Bi, 4.47 for S and −1.93 for O. A line's dipole needn't follow from the mean Born charges, since their principal values run from −4.17 to −0.77 for O.", "An imaginary frequency means that in r²SCAN the crystal would distort along that vibration. Moving the atoms along the vibration at 45i cm⁻¹ would lower the space group to R-3.", "The remaining notes are on the crystal's structure and ground state.", "The crystal lies 40 meV per atom above another structure of this formula, one from the Materials Project in space group C2/c.", "Without spin–orbit coupling, a wide gap in r²SCAN of an oxide of Bi is typically within about 10% of the measured edge of absorption."]}, "run_times": {"this_property": ["r²SCAN DFPT Γ-point phonons, permittivity and Born charges with their ground state (34 atoms, 16 k-points, further k-points of its own for the field's response): 65 s on 16 vCPUs (AMD EPYC)."]}}